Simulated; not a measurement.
{"formula": "HoAuSn", "space_group": "F-43m", "property": "orbital make-up of the electronic states", "method": {"name": "r²SCAN, with Löwdin's projections of the states", "program": "our DFT code", "known_error": "In our tests on 61 crystals, our DFT code and VASP agreed within 0.05 eV on a centre and 1 point on a share nine times in ten, but another choice of orbitals often changes a share by 10 to 60% of itself, and typically moves a centre by 0.1 eV, or by 0.3 for an early metal's d and 0.7 for a metal's p."}, "notes": ["Our DFT code projects the states on free atoms' orbitals, made orthogonal by Löwdin's method, and our own script averages over energy, so counts and shares are approximate.", "A shell's centre is the mean energy of the middle 80% of its filled states, over all its element's atoms, and its marks are the means around their 10% and 90% points. Its count includes its share of the bonds, so a formally empty shell has one too.", "Energies are from the valence-band top, and states are counted down to −12 eV, or −17 for Ho 5d, Sn 5s and Sn 5p. A shell may have gaps between its marks, so its centre is a mean and needn't be a level. Weight in a distant band can pull a mark far out, and the centre too.", "The shares of the highest filled and the lowest empty state are means over any states that are degenerate with them. Those within 0.3 eV can differ, since a flatter band nearby can outweigh that state.", "The rest of the states lies in shells that aren't named, such as most elements' outer s, or in no orbital, as between the atoms. Most metals' empty p shells aren't projected on, so their neighbours' counts and shares take in part of that weight.", "The d shell of Ho is wide enough to take in part of the neighbours' states, so its weight in the filled states can be too high.", "These states are calculated without spin–orbit coupling, which would split Au 5d and Sn 5p, and could mix or swap the make-up of the band edges.", "The remaining notes are on the crystal's structure and ground state.", "Ho is calculated as trivalent, with its 4f electrons held in the core, so their moment and levels are left out. Its PAW file is pslibrary's, regenerated with an added f projector that was set by agreement with VASP.", "In an intermetallic compound, boride, carbide or silicide of a transition metal, the gap in r²SCAN can be too wide as well as too narrow.", "With spin–orbit coupling a gap in r²SCAN is usually too narrow, so it needn't be nearer the real one than the gap without.", "The ground state's values with spin–orbit coupling are our DFT code's without it, plus the changes that VASP finds in r²SCAN, since our DFT code can't add it with our PAW files that hold 4f electrons in the core."], "values": {"filled_shells": {"Ho 5d": {"electrons_per_atom": 2.2, "centre_eV": -2.93, "lower_mark_eV": -7.1, "upper_mark_eV": -0.8}, "Au 5d": {"electrons_per_atom": 9.5, "centre_eV": -5.63, "lower_mark_eV": -6.2, "upper_mark_eV": -4.8}, "Sn 5s": {"electrons_per_atom": 1.4, "centre_eV": -7.77, "lower_mark_eV": -9.2, "upper_mark_eV": -3.7}, "Sn 5p": {"electrons_per_atom": 3.1, "centre_eV": -2.71, "lower_mark_eV": -6.0, "upper_mark_eV": -1.1}}, "shares_within_0.3_eV_of_the_valence_band_top_percent": {"Ho 5d": 70, "Sn 5p": 21, "Au 5d": 1, "the rest": 8}, "shares_within_0.3_eV_of_the_conduction_band_bottom_percent": {"Ho 5d": 54, "Sn 5p": 28, "Au 5d": 12, "the rest": 6}, "shares_of_the_highest_filled_state_percent": {"Ho 5d": 81, "Sn 5p": 10, "the rest": 9}, "shares_of_the_lowest_empty_state_percent": {"Ho 5d": 55, "Sn 5p": 29, "Au 5d": 13, "the rest": 3}}, "structure": {"cell": {"a": 6.657}, "sites": [["Ho", "4a", 0, 0, 0], ["Au", "4c", 0.25, 0.25, 0.25], ["Sn", "4b", 0.5, 0.5, 0.5]], "relaxed_in": "r²SCAN", "starting_structure": "a measured one from the Crystallography Open Database"}, "ground_state": {"method": "r²SCAN", "program": "our DFT code", "energy_above_hull_meV_per_atom": 0, "magnetic_order_without_4f_moments": "none"}, "run_times": {"this_property": ["Our DFT code, r²SCAN single point with density of states (3 atoms, 8×8×8 k-mesh, 15×15×15 k-mesh for the density of states): 11 s on 4 vCPUs (AMD EPYC)."]}}